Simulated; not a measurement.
{"formula": "Y5Pd4Ag", "space_group": "P4/mmm", "property": "Bader charges", "method": {"name": "r²SCAN, with Bader's analysis of the density", "program": "our DFT code", "known_error": "In our tests on over 100 crystals, our DFT code's and VASP's mean charges of an element differed by 0.01 e in the median, and by about 0.3 e at most, in perchlorates, where our DFT code's match a calculation with all the electrons."}, "notes": ["Sites are numbered by element in the order of the structure's list, and are given only where an element's atoms differ by 0.05 e or more.", "A Bader charge is not an oxidation state: in a salt it's usually smaller, and in an alloy it also counts how the atoms share the space.", "Our own script averages the atoms' charges, and gives any maximum of the density on a bond between two like atoms of a non-metal or metalloid to those atoms.", "Electrons between the atoms, as in an electride, count as an atom's unless the density has a maximum there."], "values": {"mean_charges_e": {"Y": 1.64, "Pd": -1.69, "Ag": -1.44}, "charges_of_unlike_sites_e": {"Pd1": -1.66, "Pd2": -1.72}, "mean_basin_volumes_Å3": {"Y": 15.8, "Pd": 27.7, "Ag": 28.9}}, "structure": {"cell": {"a": 3.513, "c": 17.734}, "sites": [["Y", "1a", 0, 0, 0], ["Y", "2g", 0, 0, 0.1965], ["Y", "2g", 0, 0, 0.3924], ["Pd", "2h", 0.5, 0.5, 0.0983], ["Pd", "2h", 0.5, 0.5, 0.2961], ["Ag", "1d", 0.5, 0.5, 0.5]], "relaxed_in": "r²SCAN", "starting_structure": "a calculated one from the Alexandria database"}, "ground_state": {"method": "r²SCAN", "program": "our DFT code", "energy_above_hull_meV_per_atom": 29, "magnetic_order": "none"}, "run_times": {"this_property": ["Our DFT code, r²SCAN single point with Bader charges (10 atoms, 392 k-points): 30 s on 4 vCPUs (AMD EPYC)."]}}